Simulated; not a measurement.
{"formula": "Hf", "space_group": "P6_3/mmc", "property": "phonon spectrum", "method": {"name": "harmonic phonons by finite displacements in r²SCAN", "program": "The DFT code for the forces and phonopy 4.13 for the interpolation, with our own scripts for the force constants and sums", "known_error": "In our tests on crystals that r²SCAN makes metals without moments, the entropy at 298 K was typically 2% from the measured one and at worst 13% too low (13 crystals), the highest optical frequency at Γ, without any longitudinal shift, typically 4% and at worst 14% (14), and the zone's boundary wasn't tested."}, "notes": ["The force constants are from frozen waves at 8 distinct wavevectors, on a superlattice that is at least 10 Å across.", "The electrons are smeared by 0.15 eV, which weakens any anomaly that comes from the Fermi surface.", "The sums over the modes are given whether or not the crystal survives to each temperature, and leave out anharmonicity, thermal expansion and the electrons' part.", "The k-points can move a metal's low modes far: in our tests a denser mesh raised one by half in one metal, and made a large imaginary one real in another.", "An instability that the Fermi surface causes between the calculated wavevectors could be missed, as could a weak one to a uniform strain.", "The Debye temperature is that of a Debye spectrum with the same mean frequency, and can lie far from the usual one, which rests on the sound waves.", "The dispersion's lines are in the reciprocal axes of the conventional cell, and run from Γ up to the wave that doubles the primitive cell. A point with * is interpolated, which is least sure for the lowest branches, and can make a real mode imaginary.", "The values leave out spin–orbit coupling."], "caution": "The crystal's structure or ground state is in some doubt; see the notes after the results.", "structure": {"cell": {"a": 3.198, "c": 5.047}, "sites": [["Hf", "2c", "1/3", "2/3", 0.25]], "relaxed_in": "r²SCAN", "starting_structure": "a measured one from the Crystallography Open Database"}, "values": {"has_imaginary_modes": false, "highest_frequency_cm-1": 160, "optical_frequencies_at_gamma_cm-1": [87, 87, 95], "frequencies_at_zone_boundary_cm-1": {"A": [61, 61, 61, 61, 110, 110], "M": [69, 76, 121, 127, 135, 141], "L": [104, 104, 106, 106, 159, 159]}, "dispersion_cm-1": {"(ζ, 0, 0)": {"ζ = 0": [0, 0, 0, 87, 87, 95], "ζ = 1/8*": [30, 31, 54, 96, 98, 105], "ζ = 1/4": [52, 57, 99, 107, 114, 129], "ζ = 3/8*": [64, 72, 116, 124, 127, 139], "ζ = 1/2": [69, 76, 121, 127, 135, 141]}, "(ζ, ζ, 0)": {"ζ = 0": [0, 0, 0, 87, 87, 95], "ζ = 1/6*": [63, 74, 96, 108, 128, 129], "ζ = 1/4": [82, 101, 109, 111, 129, 150], "ζ = 1/3*": [99, 99, 112, 112, 125, 158], "ζ = 1/2": [69, 76, 121, 127, 135, 141]}, "(0, 0, ζ)": {"ζ = 0": [0, 0, 0, 87, 87, 95], "ζ = 1/8*": [17, 17, 38, 85, 85, 99], "ζ = 1/4*": [33, 33, 71, 80, 80, 107], "ζ = 3/8*": [47, 47, 72, 72, 96, 112], "ζ = 1/2": [61, 61, 61, 61, 110, 110]}}, "density_of_states": {"bin_width_cm-1": 10, "percent_of_modes": [0, 0, 0, 1, 1, 2, 7, 13, 8, 8, 10, 11, 10, 11, 10, 7]}, "mean_frequency_cm-1": 107, "debye_temperature_of_the_mean_frequency_K": 205, "widest_gap_cm-1": 0, "zero_point_energy_meV_per_atom": 19.8, "vibrational_free_energy_meV_per_atom": {"50 K": 19, "100 K": 13, "200 K": -15, "298 K": -54, "600 K": -218, "1000 K": -496}, "vibrational_entropy_J_per_K_mol_atoms": {"50 K": 6.3, "100 K": 17.9, "200 K": 33.4, "298 K": 43.0, "600 K": 60.2, "1000 K": 72.9}, "isochoric_heat_capacity_J_per_K_mol_atoms": {"50 K": 12.3, "100 K": 20.4, "200 K": 23.7, "298 K": 24.4, "600 K": 24.8, "1000 K": 24.9}, "isochoric_specific_heat_at_298_K_J_per_g_K": 0.136, "mean_on_site_force_constant_N_per_m": {"Hf": 129}, "rms_displacement_along_one_axis_at_298_K_Å": {"Hf": 0.072}, "rms_displacement_along_one_axis_at_0_K_Å": {"Hf": 0.031}, "rms_displacement_by_axis_at_298_K_Å": {"Hf": {"c": 0.071, "perpendicular to c": 0.073}}}, "measured": ["The measured heat capacity is 25.7 J/(K·mol of atoms), at 298 K, from a thermochemical table (quoted by the CRC Handbook of Chemistry and Physics, 2000).", "The measured standard entropy is 43.6 J/(K·mol of atoms), at 298 K, from a thermochemical table (quoted by the CRC Handbook of Chemistry and Physics, 2000).", "A measured heat capacity is at constant pressure, and so tends to lie above one at constant volume. It also includes any share of the spins and of the conduction electrons.", "A measured entropy includes any share of the spins and of the conduction electrons, and what expansion adds, which a value at a fixed volume leaves out.", "Measured: Debye temperature 252 K (hex).", "Measured: Debye temperature 253 K.", "Measured: Debye temperature 260 K (calorimetric).", "Measured: heat capacity 6.15 cal/(mol K), or 25.7 J/(K·mol of atoms) (hcp, 298.15 K).", "Measured: heat capacity 6.15 cal/(mol K) (hcp, 298.15 K).", "Measured: heat capacity 26.2 J/(mol K) (hcp, 298 K).", "Measured: standard entropy 10.41 cal/(mol K) (hexagonal, 298 K).", "Measured: standard entropy 43.6 J/(mol K), or 43.6 J/(K·mol of atoms) (α hexagonal).", "Measured: standard entropy 43.58 J/(mol K) (298 K)."], "ground_state": {"method": "r²SCAN", "program": "dft", "energy_above_hull_meV_per_atom": 0, "magnetic_order": "none"}, "notes_on_the_results": {"notes": ["The zone's boundary is listed only where a wave doubles the cell. The softest mode there moves the atoms mostly perpendicular to c.", "The spectrum has no gap wider than 6 cm⁻¹.", "The remaining notes are on the crystal's structure and ground state.", "Learned potentials relaxed some other structures of this formula and put them higher, and DFT didn't calculate them, so one may still be lower."]}, "run_times": {"this_property": ["r²SCAN single point (2 atoms, 6,048 k-points): 12 s on 4 vCPUs (Intel Xeon).", "r²SCAN single point, 9 runs: from 15 s (2 atoms, 6,048 k-points) to 3.8 min (8 atoms, 1,512 k-points) on 16 vCPUs, summing to 16 min.", "phonopy, phonon spectrum and thermal properties from given force constants (2 atoms): 1 s on 4 vCPUs (Intel Xeon).", "phonopy, phonon density of states from given force constants (2 atoms): 1 s on 4 vCPUs (Intel Xeon).", "phonopy, phonon dispersion from given force constants (2 atoms): 1 s on 4 vCPUs (Intel Xeon).", "Together these used 4.3 vCPU-hours."]}}